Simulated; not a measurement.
{"formula": "AgInSeS", "space_group": "I2_12_12_1", "property": "effective masses", "method": {"name": "r²SCAN+rVV10 without spin–orbit coupling or phonons, as the bare bands' conductivity masses, averaged over each edge's carriers at 300 K", "program": "The DFT code and BoltzTraP2 26.3.1"}, "notes": ["A carrier's mass is the harmonic mean over directions.", "The distance to the next band is the least at one k-point, among the states within 0.1 eV of the edge.", "The remaining notes are on the crystal's structure and ground state.", "r²SCAN+rVV10 puts Cu's and Ag's filled d levels too high, so such a compound's gap is typically 0.6 to 1.1 eV too narrow, and can close."], "caution": "Some of these results are doubtful; see the notes after them.", "values": {"electron_mass_mₑ": 0.11, "electron_masses_by_direction_mₑ": {"along c": 0.1, "along a": 0.11, "along b": 0.13}, "electron_density_of_states_mass_mₑ": 0.1, "effective_density_of_conduction_states_at_300_K_per_cm3": 8.3e+17, "conduction_bottom_at": "Γ", "distance_to_the_next_conduction_band_eV": 2.16, "hole_mass_mₑ": 0.69, "hole_masses_by_direction_mₑ": {"along c": 0.44, "along b": 0.95, "along a": 0.98}, "hole_density_of_states_mass_mₑ": 0.8, "effective_density_of_valence_states_at_300_K_per_cm3": 1.8e+19, "valence_top_at": "Γ", "distance_to_the_next_valence_band_eV": 0.06}, "structure": {"cell": {"a": 5.875, "b": 6.081, "c": 11.544}, "sites": [["Ag", "4c", 0, 0.25, 0.1054], ["In", "4c", 0, 0.25, 0.6253], ["Se", "4a", 0.757, 0, 0.25], ["S", "4b", 0.25, 0.9792, 0]], "relaxed_in": "r²SCAN+rVV10", "starting_structure": "a calculated one from the Materials Project"}, "ground_state": {"method": "r²SCAN+rVV10", "program": "dft", "energy_above_hull_meV_per_atom": 5, "magnetic_order": "none"}, "notes_on_the_results": {"notes": ["The gap of these bands, 0.61 eV, is well under HSE06's with spin–orbit coupling, 1.22, so a light band's mass is probably too light."], "on_the_method": {"known_error": "These bands' gap is far from HSE06's, which our tests don't cover, and a light band's mass can then be off by a factor of two or more."}}, "run_times": {"this_property": ["r²SCAN+rVV10 single point with band energies (8 atoms, 128 k-points, bands at 48 k-points): 21 s on 4 vCPUs (AMD EPYC).", "r²SCAN+rVV10 single point with band energies, 5 runs (8 atoms, 128 k-points): from 10 s (bands at 166 k-points) to 21 s (bands at 261 k-points) on 16 vCPUs (AMD EPYC), summing to 73 s.", "BoltzTraP2, band interpolation and Boltzmann transport (8 atoms, 4 bands, 627 irreducible k-points): 19 s on 4 vCPUs (AMD EPYC).", "Together these used 22 vCPU-minutes."]}}